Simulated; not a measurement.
{"material": "amorphous Si₃N₄", "defect": "interstitial Li", "method": "These results are calculated by density functional theory, in the hybrid HSE06 unless a key names another functional. The film is modelled by 6 periodic cells, with no surface, which were chosen from 32 for a low energy, a wide gap and few dangling bonds. First learned NEP potentials quenched them from the melt at about 20 K/ps and a chosen density, with springs against gas molecules, and the learned PET-MAD-S 1.6 annealed those. r²SCAN then aged each by keeping whichever of over 100 local disturbances lowered it, and r²SCAN+rVV10 relaxed it to zero stress. Plain r²SCAN then relaxed its atoms once more. Each site is a random hollow of a cell. The film only relaxes about the defect, and isn't melted or annealed with it, so an impurity that was there during growth may be bonded otherwise. The search can move the defect by a bond or more, and to another place at each charge. Our plane-wave PAW DFT code relaxed each charge at fixed volume and spin, first in r²SCAN (500 eV) from distorted starts and from the neighbouring charges' structures, and then in HSE06 (450 eV) from the best of those, at Γ. Spin–orbit coupling and zero-point motion are left out. Charged cells have Kumagai and Oba's correction, and vertical levels that of Gake et al., both in our own code, with the film's dielectric constants from perturbation theory in r²SCAN, at Γ in one to three of its cells.", "known_error": "In our tests, mostly on vacancies, H and main-group guests in oxides and nitrides, a site's thermodynamic level in HSE06 moved by 0.05 eV in VASP at the same structures (root mean square), by 0.2 in a cell four times as large, and by 0.2 with 60% more starts, which moved a mean of six sites by 0.1. Most hardly moved, and a few by 1 eV or more. Those starts moved HSE06's vertical levels by 0.4 eV, and formation energies in both HSE06 and r²SCAN by 0.2, apart from two sites in Si₃N₄. Where we compared them, HSE06's gaps of such cells lay from about 1.5 eV under measured ones (SiO₂ and AlN) to about 1 over (Nb₂O₅), so whether a level near an edge is in a real film's gap isn't settled.", "check_against_measurements": "We found no measured level of an identified defect in an amorphous nitride. In HSE06, eleven vertical levels in amorphous oxides were 0.9 eV from measured absorption, photoemission and detrapping energies (root mean square), which misses our bar of 0.6, though an absorption also has the attraction that these leave out. The error in a change was 1.2 eV, against 2.1 for predicting none. HSE06's thermodynamic levels in two silicate glasses failed against redox potentials in melts: under 80% of pairs were in order, and changes were worse than predicting none. A melt compensates each charge and these cells don't, and the errors follow the defect's charge, by about 1 eV for each unit.", "definitions": "A level is the Fermi level at which two relaxed charges are equal in energy, whatever barrier lies between them. A vertical level keeps the atoms of its first charge, and has no attraction between electron and hole. Each method's edges are its own highest filled and lowest empty levels of the same cell with nothing added. They can be tail states, and they and the film's own traps can lie on the miscoordinated atoms that a fast quench leaves. U is the level at which a charge gains an electron less that at which it loses one. It is given only at sites where every carrier is on or beside the defect, and the spin on the Li changes in both steps with no bond between anions made or broken, so its mean needn't be the difference of the mean levels. A carrier counts as spread if under about half of it lies in a sphere of 15 atoms' volume. So small a cell can't hold a shallow, hydrogen-like state. A state with no unpaired electron is spin-restricted. Each method has its own state of each charge, which is the lowest that it found, except that one with a spread carrier has to be 0.7 eV lower to count, and one with a carrier trapped elsewhere 0.5 eV. Charges that weren't tried can be lower, as the film itself can trap further carriers. A bond is any contact within 0.45 Å of the covalent radii's sum that no third atom bridges at over 80°. Formation energies have the Fermi level at the method's own valence edge, and exchange atoms with bcc Li. They leave out what the glass itself gained, where undoing the defect shows a gain. If the Li held all the change, its formal valence would be the charge. An atom's spin or share is that in its Voronoi cell.", "charges_tried": ["+1", "0"], "site": "2 of 6", "place_angstrom": [0.57, 5.27, 1.46], "the_host_cells_atoms_by_number_of_bonds_in_r2scan": {"N": {"2": 1, "3": 60, "4": 3}, "Si": {"4": 46, "5": 2}}, "structure_before_relaxing_made_from_the_r2scan_host": {"lattice_angstrom": [[10.619, -0.158, -0.106], [-0.158, 10.69, -0.141], [-0.106, -0.141, 10.479]], "positions_angstrom": {"N1": [0.55, 4.46, 7.62], "N2": [4.6, 6.64, 1.6], "N3": [0.06, 0.04, 9.48], "N4": [8.17, 7.61, 5.54], "N5": [5.01, 1.41, 7.91], "N6": [9.99, 6.92, 7.73], "N7": [3.79, 0.19, 2.84], "N8": [1.54, 6.43, 2.78], "N9": [5.34, 2.45, 2.53], "N10": [9.63, 4.79, 9.61], "N11": [8.57, 9.39, 0.23], "N12": [2.85, 2.61, 3.83], "N13": [8.96, 4.4, 1.33], "N14": [6.06, 8.9, 1.23], "N15": [9.39, 5.34, 3.94], "N16": [0.97, 1.73, 7.36], "N17": [8.9, 1.53, 7.37], "N18": [7.3, 2.91, 9.3], "N19": [1.65, 4.62, 5.12], "N20": [2.07, 8.1, 8.61], "N21": [0.48, 9.07, 1.73], "N22": [0.34, 3.34, 2.8], "N23": [2.88, 5.61, 7.9], "N24": [4.03, 3.67, 6.18], "N25": [1.42, 6.94, 6.08], "N26": [4.28, 9.87, 5.14], "N27": [3.47, 9.45, 0.34], "N28": [5.15, 1.53, 4.97], "N29": [1.36, 10.52, 4.1], "N30": [-0.05, 8.21, 4.43], "N31": [8.09, 2.64, 3.16], "N32": [10.11, 2.69, 4.92], "N33": [9.4, 1.93, 0.3], "N34": [3.03, 3.09, 8.62], "N35": [6.72, 2.96, 6.47], "N36": [8.3, 8.12, 2.8], "N37": [1.63, 1.11, 1.49], "N38": [6.93, 7.29, 7.66], "N39": [3.98, 5.3, 3.74], "N40": [2.85, 8.22, 4.15], "N41": [4.43, 7.19, 9.51], "N42": [4.89, 9.41, 8.45], "N43": [5.58, 4.73, 8.1], "N44": [5.77, 7.71, 4.06], "N45": [2.2, 6.57, 0.4], "N46": [4.1, 1.62, 0.25], "N47": [9.72, 0.06, 5.54], "N48": [6.36, 5.55, 5.37], "N49": [7.35, 0.08, 9.34], "N50": [6.81, -0.2, 6.52], "N51": [6.74, 5.3, 2.7], "N52": [0.83, 9.57, 6.78], "N53": [9.88, 0.44, 2.74], "N54": [7.0, 0.95, 1.13], "N55": [2.98, 3.95, 1.55], "N56": [4.83, 7.48, 6.45], "N57": [7.17, 5.92, -0.07], "N58": [9.87, 6.99, 0.83], "N59": [8.34, 4.55, 7.32], "N60": [5.41, 4.22, 0.36], "N61": [8.78, 9.35, 7.65], "N62": [2.68, 0.18, 8.81], "N63": [6.59, 10.54, 3.47], "N64": [0.72, 2.88, 10.04], "Si65": [0.19, 9.79, 5.16], "Si66": [4.62, 8.1, 0.63], "Si67": [0.58, 10.62, 2.52], "Si68": [3.36, 0.32, 1.18], "Si69": [1.91, 2.86, 2.38], "Si70": [5.16, 2.37, 6.41], "Si71": [6.01, 0.01, 8.06], "Si72": [3.22, 4.07, 4.69], "Si73": [8.54, 7.73, 7.23], "Si74": [5.89, 0.03, 5.09], "Si75": [6.84, 1.52, 2.72], "Si76": [4.31, 8.19, 5.04], "Si77": [7.69, 1.59, 10.31], "Si78": [8.51, -0.06, 6.72], "Si79": [5.98, 5.63, 1.19], "Si80": [5.6, 5.83, 3.87], "Si81": [3.21, 9.35, 9.07], "Si82": [0.13, 4.29, 4.31], "Si83": [1.45, 7.29, 4.33], "Si84": [6.7, 8.83, 2.92], "Si85": [3.69, 1.57, 9.02], "Si86": [9.71, 1.98, 3.33], "Si87": [8.93, 9.93, 9.21], "Si88": [9.95, 3.58, 0.15], "Si89": [8.23, 4.39, 2.87], "Si90": [1.65, 5.39, 6.66], "Si91": [4.47, 3.08, 1.15], "Si92": [3.94, 4.32, 7.79], "Si93": [1.3, 3.11, 8.44], "Si94": [10.22, 1.64, 6.21], "Si95": [6.99, 10.07, 0.37], "Si96": [4.25, 1.71, 3.57], "Si97": [9.39, 8.5, 1.46], "Si98": [3.05, 5.73, 2.02], "Si99": [9.09, 7.19, 4.14], "Si100": [6.51, 7.19, 5.89], "Si101": [0.37, 1.46, 0.15], "Si102": [1.14, 0.17, 8.07], "Si103": [8.85, 5.76, 0.32], "Si104": [7.93, 2.86, 7.65], "Si105": [2.77, 6.66, 9.3], "Si106": [0.94, 7.31, 1.36], "Si107": [5.31, 7.75, 8.09], "Si108": [6.71, 4.64, 6.7], "Si109": [2.96, 9.94, 4.0], "Si110": [6.38, 4.36, 9.57], "Si111": [0.9, 7.96, 7.35], "Si112": [9.78, 5.19, 8.0], "Li113": [0.57, 5.27, 1.46]}}, "gap_in_hse06_ev": 4.48, "gap_in_r2scan_ev": 3.59, "levels": [{"charges": "+1/0", "above_valence_edge_in_hse06_ev": 3.17, "below_conduction_edge_in_hse06_ev": 1.31, "above_valence_edge_in_r2scan_ev": 2.48, "notes_on_hse06": ["Here a carrier lies mainly on the film's atoms beyond the defect's first neighbours at charge 0, in a trap that the film has anyway or that the defect made."]}], "states_in_hse06": [{"charge": "+1", "unpaired_electrons": 0, "lowest_of_the_charges_tried_at_fermi_levels": "below 3.17 eV", "formation_energy_in_r2scan_ev": -2.57, "correction_included_in_hse06_ev": 0.27, "bonds_of_the_added_Li": "N at 1.96, N at 1.99, N at 2.06, N at 2.10, N at 2.26 Å", "unpaired_electrons_tried_in_either_method": [0], "starts": {"HSE06": 1, "r²SCAN": 7}, "largest_force_ev_per_angstrom": 0.018, "relaxed_positions_of_atoms_that_moved_over_0.15_angstrom": {"Li113": [-0.06, 5.37, 2.28]}}, {"charge": "0", "unpaired_electrons": 1, "carriers": "some trapped elsewhere in the film", "lowest_of_the_charges_tried_at_fermi_levels": "above 3.17 eV", "formation_energy_in_r2scan_ev": -0.08, "bonds_of_the_added_Li": "N at 1.96, N at 1.99, N at 2.06, N at 2.10, N at 2.27 Å", "atoms_with_most_spin": [{"atom": "Si95", "spin": 0.53, "from_the_added_atom_angstrom": 6.3, "bonds": "N at 1.76, N at 1.76, N at 1.78, N at 2.12 Å"}], "unpaired_electrons_tried_in_either_method": [1], "starts": {"HSE06": 2, "r²SCAN": 14}, "largest_force_ev_per_angstrom": 0.036, "relaxed_positions_of_atoms_that_moved_over_0.15_angstrom": {"N14": [6.03, 8.8, 1.41], "N49": [7.43, 0.18, 9.19], "Si88": [9.84, 3.54, 0.03], "Si95": [6.81, 9.91, 0.28], "Li113": [-0.06, 5.37, 2.26]}}]}